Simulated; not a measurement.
{"formula": "SrAgCuSe2", "space_group": "C2/m", "property": "orbital make-up of the electronic states", "method": {"name": "r²SCAN, with Löwdin's projections of the states", "program": "our DFT code", "known_error": "In our tests on 61 crystals, our DFT code and VASP agreed within 0.05 eV on a centre and 1 point on a share nine times in ten, but another choice of orbitals often changes a share by 10 to 60% of itself, and typically moves a centre by 0.1 eV, or by 0.3 for an early metal's d and 0.7 for a metal's p."}, "notes": ["Our DFT code projects the states on free atoms' orbitals, made orthogonal by Löwdin's method, and our own script averages over energy, so counts and shares are approximate.", "A shell's centre is the mean energy of the middle 80% of its filled states, over all its element's atoms, and its marks are the means around their 10% and 90% points. Its count includes its share of the bonds, so a formally empty shell has one too.", "Energies are from the valence-band top, and states are counted down to −12 eV, or −17 for Se 4p. A shell may have gaps between its marks, so its centre is a mean and needn't be a level. Weight in a distant band can pull a mark far out, and the centre too.", "The shares of the highest filled and the lowest empty state are means over any states that are degenerate with them. Those within 0.3 eV can differ, since a flatter band nearby can outweigh that state.", "The empty d shell of Sr is projected on for the shares, and not for the counts.", "The d shell of Sr is wide enough to take in part of the neighbours' states, so its weight in the filled states can be too high.", "These states are calculated without spin–orbit coupling, which would split Se 4p.", "The remaining notes are on the crystal's structure and ground state.", "r²SCAN puts Cu's and Ag's filled d levels too high, so such a compound's gap is typically 0.6 to 1.1 eV too narrow, and can close."], "caution": "Some of these results are doubtful; see the notes after them.", "values": {"filled_shells": {"Ag 4d": {"electrons_per_atom": 9.8, "centre_eV": -4.16, "lower_mark_eV": -5.1, "upper_mark_eV": -2.5}, "Cu 3d": {"electrons_per_atom": 9.8, "centre_eV": -2.23, "lower_mark_eV": -3.6, "upper_mark_eV": -1.1}, "Se 4p": {"electrons_per_atom": 5.1, "centre_eV": -3.24, "lower_mark_eV": -5.3, "upper_mark_eV": -0.9}}, "shares_within_0.3_eV_of_the_valence_band_top_percent": {"Se 4p": 55, "Cu 3d": 32, "Ag 4d": 7, "Sr 4d": 4, "the rest": 2}, "shares_within_0.3_eV_of_the_conduction_band_bottom_percent": {"Se 4p": 16, "Cu 3d": 6, "Sr 4d": 3, "Ag 4d": 2, "the rest": 74}, "shares_of_the_highest_filled_state_percent": {"Se 4p": 60, "Cu 3d": 28, "Ag 4d": 10, "Sr 4d": 1, "the rest": 1}, "shares_of_the_lowest_empty_state_percent": {"Se 4p": 9, "Cu 3d": 7, "Ag 4d": 2, "Sr 4d": 1, "the rest": 82}}, "structure": {"cell": {"a": 12.372, "b": 4.167, "c": 10.07, "beta": 118.92}, "sites": [["Ag", "4i", 0.0823, 0, 0.4239], ["Sr", "4i", 0.3226, 0, 0.8406], ["Cu", "4i", 0.4236, 0, 0.2472], ["Se", "4i", 0.0738, 0, 0.8778], ["Se", "4i", 0.3186, 0, 0.3934]], "relaxed_in": "r²SCAN", "starting_structure": "a calculated one from the Alexandria database"}, "ground_state": {"method": "r²SCAN", "program": "our DFT code", "energy_above_hull_meV_per_atom": 94, "magnetic_order": "none"}, "notes_on_the_results": {"notes": ["The rest of the states lies in shells that aren't named, such as most elements' outer s, or in no orbital, as between the atoms. At the conduction-band bottom it is so large that the named shells are a poor description. Most metals' empty p shells aren't projected on, so their neighbours' counts and shares take in part of that weight.", "The remaining notes are on the crystal's structure and ground state.", "The crystal's relaxation moved far from the starting structure."]}, "run_times": {"this_property": ["Our DFT code, r²SCAN single point with density of states, 2 runs (10 atoms, 8×8×8 k-mesh, 15×15×15 k-mesh for the density of states): 86 to 95 s each on 16 vCPUs (AMD EPYC).", "Of these, the runs added for the analysis of the shells (methods run: r²SCAN) used 23 vCPU-minutes.", "Of these, the runs added for the analysis of the band edges (methods run: r²SCAN) used 25 vCPU-minutes.", "A calculation may also rest on runs that weren't added for it."]}}